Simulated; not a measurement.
{"title": "A matched pair for the selective deposition of HfO₂: Hf(NMe₂)₄, with aniline as the inhibitor, on W(110) and on hydroxylated SiC", "precursor": "Hf(NMe₂)₄ [tetrakis(dimethylamido)hafnium]", "inhibitor": "aniline", "co-reactant": "H₂O [water]", "series": ["Selective deposition: Hf(NMe₂)₄ [tetrakis(dimethylamido)hafnium], after aniline, on two surfaces. The first is bare W(110), and the second is each member in turn"], "method": "Plane-wave PAW DFT, on periodic slabs. Learned potentials quenched any glass and proposed the poses and paths, and r²SCAN+rVV10 refined the lowest, so it gives the structures, bond lengths and charges. The other functionals' energies are single points on those structures, with hybrids only where the slab has a gap. A lower pose or path may exist, and only a few sorts of first reaction were searched. On a layer those were up to three sorts at what is left of the surface, and one attack on the inhibitor.", "known_errors": "Such calculations failed our test of whether they predict a measured selectivity. A kinetic rule, which we fixed beforehand, turned their energies into a call of growth on one surface, on the other, or with no selectivity. It was right for 22 of 50 published cases (44%), where always saying “no selectivity” is right for 25. Of the 25 selective cases it got 6 and had 3 backwards, and it called 9 of the other 25 selective. Where all the functionals agreed it was right for 19 of 38. On 24 further cases it got 11, as does that same guess. This tests the slabs, the energies and that rule together, and says nothing of any one energy's accuracy. The simpler comparisons of rates that are given here weren't tested themselves, and neither they nor the methods' agreement should be read as a forecast of whether or where a film grows. Each surface is one small, ideal patch, which is taken to stay as it is. A rate is that of the most reactive site that was found, however scarce, so a face with few such sites can seem as reactive as one with many. Steps, grain boundaries, dirt, later reactions, the precursor's decomposition in the gas and the growth of nuclei are left out, so a ratio of first steps' rates isn't a film's selectivity. This method's transition states missed our check against measurements: r²SCAN+rVV10 put 18 of 19, mostly of small molecules on silicon and metals, lower against the gas than experiments do, and was off by 0.38 eV on average (76% of their mean size, or 3.7 decades in a rate at 250 °C), and rev-vdW-DF2 by 0.30 eV (59%). A second check judged r²SCAN+rVV10's mean errors by pass marks that we fixed beforehand. Its measurements are mostly of small molecules, and its desorptions mostly of weakly bound ones, near 200 K. The 55 free-energy barriers to desorption from metals were 22% off, mostly too high, which passes, but is no better than guessing one value for all (rev-vdW-DF2 was 30% off, mostly too low, and misses). Without Au and Ag r²SCAN+rVV10's error is 32%, which would miss. The 31 on bare oxides and graphite were 18% off, which passes (rev-vdW-DF2 was 29% off, and misses). The 20 prefactors of desorption were 1.5 decades off, mostly too high, which only just passes, but is no better than guessing one value for all. The 16 free-energy barriers to a first reaction on metals were 26% off, mostly too low, which misses (rev-vdW-DF2 was 26% off, mostly too low, and misses). The 14 free-energy barriers to a layer's decomposition on metals were 51% off, mostly too high, which misses, and is no better than guessing one value for all (rev-vdW-DF2 was 50% off, and misses). The worst was four times too high, in a perfect layer that left its fragments no free site, and 3 more layers gave no value. The 10 chances that a precursor reacts at a collision were 4.2 decades off, too high in 8, which misses, and is no better than guessing one value for all (rev-vdW-DF2 was 4.0 decades off, too high in 8, and misses). About half of those references are our estimates from the dose that saturates a face, whereas the calculation is for its best site. The 12 chances that H₂ or CH₄ reacts at a collision with a metal were 1.6 decades off, too high in 12, which passes (rev-vdW-DF2 was 1.0 decades off, too high in 10, and passes). The 43 full layers' densities were 27% off, which misses. On metals the outcome was right for 42 of 43 molecules that react on heating, and 18 of 27 that leave whole, which misses. Another 5 of its slowest cases hadn't ended. No rate was checked for a precursor of Mo, Ru or Hf, on a native oxide, or for any precursor on a layer.", "definitions": "Energies are electronic ones, in eV, with no zero-point term. A binding energy, a top and a reaction energy count from the surface and the molecule apart, and are negative where they lie lower. A reaction's top is its highest saddle, or what stands in for one, and its products may lie higher still. Its barrier is that top above the whole molecule's bound state, as it's given. No barrier was searched between that state and the gas or a path's start, so the desorption barrier is taken as the binding's size. A reaction's values are those of the site where its path was followed, and its product may lie lower at another. A table of the fastest reaction's rates takes each method's own fastest at each temperature. But on a layer each reaction's way in from the gas was followed too, and gives the top where it's the harder step. A layer's loss counts from the intact layer, with any co-reactant apart. It's that of one of the better-held molecules, so a weaker one may go sooner, and the last ones later. A method that has no value for it is given r²SCAN+rVV10's in the fates. Those and the uptakes are a freshly dosed layer's, before any co-reactant. A star marks what is bound to the surface, and ·H a molecule or ligand that has taken up a hydrogen.", "rates": {"about": "Rates are by transition-state theory, from each named method's energies on r²SCAN+rVV10's structures, with a value for each temperature. The spread is the range of the methods' logarithms. rev-vdW-DF2 and optB88-vdW are close kin, so their agreement shows little. Gases are ideal, with their translation, rigid rotation, symmetry number and spin. Calculated vibrations are r²SCAN+rVV10's harmonic ones, of the whole molecule and of the surface's light atoms that it engages. A small imaginary one counts as real, and any under 50 cm⁻¹ is raised to that. Estimated vibrations come from a rule of ours, which turns a gas's rigid motions into soft vibrations and is fitted to calculated ones, so their prefactors are only typical ones. On 919 calculated states, most of them outside that fit, it misses the free energy's thermal part by 12% on average (about 13-fold in a rate at 280 °C), and by far more with bulky ligands, so it's shifted to match a like calculated state where there is one. For a bulky precursor that is bonded or reacting on an insulator's layer, that shift instead comes from fits of ours to how tightly its structure is held, made on about 4,000 calculated states. With each face left out in turn, they miss those states' thermal part by 5% on average (about threefold in a rate at 250 °C). They're less sure in the most crowded states, and at a top that is no saddle. On a conductor's layer the same fits are used, and are less sure, since they were made on insulators. They're corrected there by half of their mean miss on the clean face, for that precursor or else for others. Every site is taken to cover 0.2 nm², to match the calculated one, to ignore its neighbours and to trap each molecule that strikes it while it's empty. Desorption follows from that by detailed balance. “At once” marks a constant over kT/h, about 10¹³ s⁻¹, where this theory fails and no spread is given. A reaction's rate is how fast an unreacted site is converted for good, if that were its only reaction. A product can fall back until its by-product leaves, or until a further step uses it up, which is assumed to take a second. Only the time that a site spends unreacted is counted, so a rate can exceed that step's. A reaction with no barrier, whose product lies below the bound molecule, is taken straight from the gas, with no wait as that molecule, so its rate is an upper limit. A layer's group that leaves as a molecule counts as lost only once it's in the gas. An H atom that splits off an arriving molecule on a metal is assumed not to return. The rate includes the wait for a molecule, so it can't exceed the collisions, and methods that all reach that limit may still differ on the barrier. Tunnelling, other conformers and a weakly bound molecule's free gliding are left out, so the spread isn't the whole error. These are single steps on an ideal face, and not rates of growth.", "celsius": [150, 250, 350], "pressures_Pa": {"precursor": 10, "inhibitor": 100, "co-reactant": 100}}, "surfaces": {"W(110)": {"is": "bare W(110)", "work_function_eV": {"r²SCAN+rVV10": 4.99}}, "hydroxylated SiC": {"is": "4H-SiC(0001), with one OH on each top Si atom", "note": "The full, ordered layer is an idealised ending. It ends on a hexagonally stacked bilayer, which is one of this polytype's two sorts of terrace.", "slab's_band_edges_from_the_vacuum_eV": {"r²SCAN+rVV10": {"highest_filled": -5.78, "lowest_empty": -3.0}, "HSE06-D3(BJ)": {"highest_filled": -6.28, "lowest_empty": -2.91}}}}, "precursor_on_the_clean_surfaces": {"W(110)": {"cell": "1.13 nm², 64 atoms before the gas, 3×3 k-points and 510 eV", "whole_molecule": {"held_by": "3 bonds between its Hf and the face's W and 3 bonds between its N and the face's W", "shortest_distances_Å": {"its Hf to the face's W": 2.97, "its N to the face's W": 2.3}, "its_most_stretched_bond": "Hf–N, by 7%", "bader_charge_of_the_bound_molecule_e": -0.37, "binding_energy_eV": {"r²SCAN+rVV10": -4.02, "rev-vdW-DF2": -3.41, "optB88-vdW": -3.36, "spread": "0.66 eV (16%)"}, "vibrations": "calculated", "desorption": {"log10_prefactor_per_second_at_250_C": 23.8, "log10_rate_constant_per_second": {"r²SCAN+rVV10": [-23.7, -14.6, -8.5], "rev-vdW-DF2": [-16.6, -8.8, -3.6], "optB88-vdW": [-15.9, -8.3, -3.2], "spread": [7.8, 6.3, 5.3]}}}, "fastest_reaction_by_r²SCAN+rVV10_at_250_C": {"equation": "Hf(NMe₂)₄ → C₈H₂₃HfN₄* + H*, by C–H scission", "sort": "scission of one of its C–H bonds", "lengths_at_its_top_Å": {"C–H, parting": 1.48}, "bader_charge_of_the_gas's_atoms_at_its_end_e": -1.24, "barrier_eV": {"r²SCAN+rVV10": 0.4, "rev-vdW-DF2": 0.37, "optB88-vdW": 0.44, "spread": "0.07 eV (18%)"}, "top_eV": {"r²SCAN+rVV10": -3.62, "rev-vdW-DF2": -3.04, "optB88-vdW": -2.92, "spread": "0.70 eV (19%)"}, "reaction_energy_eV": {"r²SCAN+rVV10": -4.89, "rev-vdW-DF2": -4.13, "optB88-vdW": -3.96, "spread": "0.93 eV (19%)"}, "vibrations": "calculated", "log10_prefactor_per_second_at_250_C": 13.2}, "other_reactions": [{"equation": "Hf(NMe₂)₄ → Hf(NMe₂)₃* + NMe₂*", "doubts": ["Some of these results are doubtful; see the notes after them."], "r²SCAN+rVV10": {"top_eV": -3.58, "reaction_energy_eV": -4.24}, "notes_on_the_results": {"doubts": ["At 250 °C its product mostly falls back.", "One of its bonds parts where no saddle was located, so its saddle is that of another stage."]}}]}, "hydroxylated SiC": {"cell": "0.98 nm², 132 atoms before the gas, 1×1 k-points and 540 eV", "whole_molecule": {"held_by": "3 hydrogen bonds between its N and the face's H", "shortest_distances_Å": {"its N to the face's H": 1.66}, "its_most_stretched_bond": "Hf–N, by 4%", "bader_charge_of_the_bound_molecule_e": 0.14, "binding_energy_eV": {"r²SCAN+rVV10": -0.9, "rev-vdW-DF2": -0.68, "optB88-vdW": -1.07, "HSE06-D3(BJ)": -0.85, "ωB97M-V": -0.92, "spread": "0.39 eV (43%)"}, "vibrations": "calculated", "desorption": {"log10_rate_constant_per_second": {"r²SCAN+rVV10": [12.4, "at once", "at once"], "rev-vdW-DF2": ["at once", "at once", "at once"], "optB88-vdW": [10.3, 12.6, "at once"], "HSE06-D3(BJ)": ["at once", "at once", "at once"], "ωB97M-V": [12.0, "at once", "at once"]}}}, "fastest_reaction_by_r²SCAN+rVV10_at_250_C": {"equation": "O–H* + Hf(NMe₂)₄ → O–Hf(NMe₂)₃* + HNMe₂, with further changes of bonds", "doubts": ["Some of these results are doubtful; see the notes after them."], "sort": "exchange of its NMe₂ with the face's O–H", "reaction_energy_with_the_by_product_in_the_gas_eV": {"r²SCAN+rVV10": -1.22, "rev-vdW-DF2": -1.03, "optB88-vdW": -1.32, "HSE06-D3(BJ)": -1.21, "ωB97M-V": -1.34, "spread": "0.31 eV (25%)"}, "the_same_with_the_product_settled_to_a_lower_form_which_the_rates_do_not_use_eV": {"r²SCAN+rVV10": -3.14, "rev-vdW-DF2": -2.78, "optB88-vdW": -3.11, "HSE06-D3(BJ)": -3.15, "ωB97M-V": -3.38, "spread": "0.60 eV (19%)"}, "vibrations": "calculated", "notes_on_the_results": {"doubts": ["No barrier was found on the path to its product, so its rate is an upper limit.", "A neighbouring proton served, and at the path's end its group hasn't got the reacting group's own in return.", "Bonds other than its own changed too, and the energies include that."]}}}}, "inhibitor_on_the_clean_surfaces": {"W(110)": {"cell": "1.13 nm², 64 atoms before the gas, 3×3 k-points and 510 eV", "whole_molecule": {"held_by": "10 bonds between its C and the face's W and 1 bond between its N and the face's W", "shortest_distances_Å": {"its C to the face's W": 2.19, "its N to the face's W": 2.28}, "its_most_stretched_bond": "C–C, by 6%", "bader_charge_of_the_bound_molecule_e": -1.12, "binding_energy_eV": {"r²SCAN+rVV10": -3.68, "rev-vdW-DF2": -3.2, "optB88-vdW": -2.91, "spread": "0.77 eV (21%)"}, "vibrations": "calculated", "desorption": {"log10_prefactor_per_second_at_250_C": 19.5, "log10_rate_constant_per_second": {"r²SCAN+rVV10": [-24.6, -16.1, -10.4], "rev-vdW-DF2": [-18.8, -11.5, -6.5], "optB88-vdW": [-15.3, -8.7, -4.2], "spread": [9.3, 7.4, 6.2]}}}, "fastest_reaction_by_r²SCAN+rVV10_at_250_C": {"equation": "aniline → NHPh* + H*, by N–H scission", "doubts": ["Some of these results are doubtful; see the notes after them."], "sort": "scission of its N–H bond", "lengths_at_its_top_Å": {"N–H, parting": 1.38}, "bader_charge_of_the_gas's_atoms_at_its_end_e": -1.82, "barrier_eV": {"r²SCAN+rVV10": 0.92, "rev-vdW-DF2": 0.89, "optB88-vdW": 0.91, "spread": "0.03 eV (3%)"}, "top_eV": {"r²SCAN+rVV10": -2.77, "rev-vdW-DF2": -2.31, "optB88-vdW": -2.0, "spread": "0.77 eV (28%)"}, "reaction_energy_eV": {"r²SCAN+rVV10": -3.94, "rev-vdW-DF2": -3.4, "optB88-vdW": -3.14, "spread": "0.80 eV (20%)"}, "vibrations": "calculated", "log10_prefactor_per_second_at_250_C": 13.5, "notes_on_the_results": {"doubts": ["By r²SCAN+rVV10 at 250 °C its H could return within a second, so its rate holds only if that H is carried off.", "Its reaction energy is that of a lower form of the product, to which no way was calculated."]}}, "log10_rate_of_the_fastest_reaction_per_site_per_second": {"r²SCAN+rVV10": [4.4, 5.3, 5.3], "rev-vdW-DF2": [4.8, 5.3, 5.3], "optB88-vdW": [4.5, 5.3, 5.3], "spread": [0.4, 0.0, 0.0]}, "other_reactions": [{"equation": "aniline → C₆H₆N* + H*, by C–H scission", "r²SCAN+rVV10": {"top_eV": -2.75, "reaction_energy_eV": -3.82}}]}, "hydroxylated SiC": {"cell": "0.98 nm², 132 atoms before the gas, 1×1 k-points and 540 eV", "whole_molecule": {"held_by": "1 hydrogen bond between its N and the face's H", "shortest_distances_Å": {"its N to the face's H": 1.82}, "bader_charge_of_the_bound_molecule_e": 0.08, "binding_energy_eV": {"r²SCAN+rVV10": -0.64, "rev-vdW-DF2": -0.55, "optB88-vdW": -0.74, "HSE06-D3(BJ)": -0.64, "ωB97M-V": -0.67, "spread": "0.19 eV (30%)"}, "vibrations": "calculated", "desorption": {"log10_prefactor_per_second_at_250_C": 17.0, "log10_rate_constant_per_second": {"r²SCAN+rVV10": [10.6, 11.9, 12.7], "rev-vdW-DF2": [11.6, 12.6, "at once"], "optB88-vdW": [9.4, 10.9, 11.8], "HSE06-D3(BJ)": [10.6, 11.9, 12.7], "ωB97M-V": [10.2, 11.5, 12.4], "spread": [2.2, 1.7, null]}}}, "fastest_reaction_by_r²SCAN+rVV10_at_250_C": {"equation": "OH* + aniline → NHPh* + H₂O", "doubts": ["Some of these results are doubtful; see the notes after them."], "sort": "condensation of its N–H with the face's O–H group", "lengths_at_its_top_Å": {"N–H, parting": 1.39, "Si–O, parting": 2.8, "H–O, forming": 1.07, "Si–N, forming": 1.83}, "barrier_eV": {"r²SCAN+rVV10": 3.31, "rev-vdW-DF2": 3.19, "optB88-vdW": 3.37, "HSE06-D3(BJ)": 3.2, "ωB97M-V": 3.4, "spread": "0.21 eV (6%)"}, "top_eV": {"r²SCAN+rVV10": 2.68, "rev-vdW-DF2": 2.64, "optB88-vdW": 2.63, "HSE06-D3(BJ)": 2.56, "ωB97M-V": 2.73, "spread": "0.17 eV (6%)"}, "reaction_energy_with_the_by_product_in_the_gas_eV": {"r²SCAN+rVV10": 1.3, "rev-vdW-DF2": 1.27, "optB88-vdW": 1.18, "HSE06-D3(BJ)": 1.12, "ωB97M-V": 1.17, "spread": "0.18 eV (14%)"}, "the_same_with_the_product_settled_to_a_lower_form_which_the_rates_do_not_use_eV": {"r²SCAN+rVV10": 1.18, "rev-vdW-DF2": 1.17, "optB88-vdW": 1.08, "HSE06-D3(BJ)": 1.02, "ωB97M-V": 1.05, "spread": "0.16 eV (14%)"}, "desorption_barrier_of_the_by_product_eV": {"r²SCAN+rVV10": 0.6, "rev-vdW-DF2": 0.54, "optB88-vdW": 0.57, "HSE06-D3(BJ)": 0.54, "ωB97M-V": 0.51, "spread": "0.09 eV (15%)"}, "vibrations": "calculated and estimated", "log10_prefactor_per_second_at_250_C": 12.7, "notes_on_the_results": {"doubts": ["A stretch of its way has no located saddle, and a higher one may lie there.", "Its top has no imaginary vibration among the atoms that were moved, so it's very flat, or needs more of the face to move."]}}, "log10_rate_of_the_fastest_reaction_per_site_per_second": {"r²SCAN+rVV10": [-32.7, -26.3, -21.9], "rev-vdW-DF2": [-32.2, -25.9, -21.6], "optB88-vdW": [-32.1, -25.8, -21.5], "HSE06-D3(BJ)": [-31.3, -25.2, -21.0], "ωB97M-V": [-33.3, -26.8, -22.4], "spread": [2.0, 1.6, 1.4]}}}, "inhibitor_layers": {"W(110)": {"form": "a layer of C₆H₆N from aniline, held by N–W and C–W bonds (aniline → C₆H₆N* + ½ H₂)", "molecules_in_the_cell": 4, "molecules_per_nm2": 2.7, "height_Å": 3.5, "bonds_to_the_face": {"N–W": {"for_each_molecule": 2.0, "mean_Å": 2.21}, "C–W": {"for_each_molecule": 6.0, "mean_Å": 2.4}}, "share_of_the_face_hidden_from_above": 0.9, "widest_opening_from_above_Å": 1.9, "widest_opening_with_one_missing_Å": 4.2, "energy_of_adding_the_first_eV": {"r²SCAN+rVV10": -3.16, "rev-vdW-DF2": -2.84, "optB88-vdW": -2.62, "spread": "0.54 eV (17%)"}, "loss_by_H₂O": {"equation": "C₆H₆N* + H₂O → aniline + OH*", "doubts": ["Some of these results are doubtful; see the notes after them."], "note": "In r²SCAN+rVV10 its top is crossed far faster than this, and the rate is set by the escape of what leaves.", "vibrations": "calculated", "notes_on_the_results": {"doubts": ["The layer is crowded, in that its weakest molecule gains 1.6 eV less than a lone one in r²SCAN+rVV10. Any one molecule's loss can relieve that, so a fast loss may only thin the layer."]}}}, "hydroxylated SiC": {"no_layer": "No layer was built, since by r²SCAN+rVV10 the whole molecule leaves within a second even at 100 °C, and no reaction that was found would leave a lasting product within an hour at 1 kPa and up to 400 °C."}}, "precursor_on_a_full_layer": {"W(110)": {"cell": "1.48 nm², with 136 atoms in the slab and its layer, 2×2 k-points and a cutoff of 510 eV", "whole_molecule": {"held_by": "no bond or hydrogen bond, going by distances", "shortest_distances_Å": {"its H to an inhibitor's H": 2.1}, "height_of_its_Hf_above_the_undisturbed_layer's_highest_heavy_atom_Å": 1.7, "bader_charge_of_the_bound_molecule_e": -0.01, "binding_energy_eV": {"r²SCAN+rVV10": -0.97, "rev-vdW-DF2": -0.82, "optB88-vdW": -1.12, "spread": "0.30 eV (31%)"}, "vibrations": "estimated", "desorption": {"log10_prefactor_per_second_at_250_C": 19.1, "log10_rate_constant_per_second": {"r²SCAN+rVV10": [8.8, 10.8, 12.1], "rev-vdW-DF2": [10.6, 12.3, "at once"], "optB88-vdW": [7.1, 9.4, 11.0], "spread": [3.5, 2.9, null]}}}, "fastest_reaction_by_r²SCAN+rVV10_at_250_C": {"equation": "Hf(NMe₂)₄ → C₈H₂₃HfN₄* + H*, by C–H scission", "doubts": ["Some of these results are doubtful; see the notes after them."], "sort": "scission of one of its C–H bonds", "lengths_at_its_top_Å": {"C–H, parting": 1.63}, "barrier_eV": {"r²SCAN+rVV10": 1.0, "rev-vdW-DF2": 1.15, "optB88-vdW": 1.25, "spread": "0.25 eV (25%)"}, "top_eV": {"r²SCAN+rVV10": 0.03, "rev-vdW-DF2": 0.33, "optB88-vdW": 0.13, "spread": "0.30 eV"}, "reaction_energy_eV": {"r²SCAN+rVV10": -0.86, "rev-vdW-DF2": -0.47, "optB88-vdW": -0.64, "spread": "0.39 eV (45%)"}, "vibrations": "estimated", "log10_prefactor_per_second_at_250_C": 11.6, "notes_on_the_results": {"doubts": ["By r²SCAN+rVV10 at 250 °C its H could return within a second, so its rate holds only if that H is carried off.", "Its saddle wasn't followed down to the reactants and the products.", "The search moved inhibitors by up to 1.9 Å across the face, and the energies include that. No barrier to those moves was calculated, so the layer may block more than this shows."]}}, "log10_rate_of_the_fastest_reaction_per_site_per_second": {"r²SCAN+rVV10": [-2.8, -3.0, -3.0], "rev-vdW-DF2": [-6.4, -5.9, -5.5], "optB88-vdW": [-4.0, -4.0, -3.9], "spread": [3.6, 2.9, 2.5]}, "other_reactions": [{"equation": "Hf(NMe₂)₄ → Hf(NMe₂)₃* + NMe₂*", "doubts": ["Some of these results are doubtful; see the notes after them."], "r²SCAN+rVV10": {"top_eV": 0.53, "reaction_energy_eV": -0.54}, "notes_on_the_results": {"doubts": ["At 250 °C its product mostly falls back.", "The search moved inhibitors by up to 2.3 Å across the face, and the energies include that. No barrier to those moves was calculated, so the layer may block more than this shows."]}}, {"equation": "[C₆H₅N]H* + Hf(NMe₂)₄ → [C₆H₅N]Hf(NMe₂)₃* + HNMe₂, where the inhibitor's group is in square brackets", "r²SCAN+rVV10": {"reaction_energy_with_the_by_product_in_the_gas_eV": -0.62}}]}}, "precursor_on_a_layer_with_one_molecule_missing": {"W(110)": {"cell": "1.48 nm², with 123 atoms in the slab and its layer, 2×2 k-points and a cutoff of 510 eV", "whole_molecule": {"held_by": "hydrogen bonding of its N to an inhibitor's H", "shortest_distances_Å": {"its N to an inhibitor's H": 2.35}, "height_of_its_Hf_above_the_undisturbed_layer's_highest_heavy_atom_Å": 2.6, "bader_charge_of_the_bound_molecule_e": -0.05, "binding_energy_eV": {"r²SCAN+rVV10": -1.08, "rev-vdW-DF2": -0.88, "optB88-vdW": -1.17, "spread": "0.29 eV (27%)"}, "vibrations": "estimated", "desorption": {"log10_prefactor_per_second_at_250_C": 19.1, "log10_rate_constant_per_second": {"r²SCAN+rVV10": [7.6, 9.8, 11.3], "rev-vdW-DF2": [10.0, 11.7, 12.9], "optB88-vdW": [6.4, 8.9, 10.5], "spread": [3.6, 2.8, 2.4]}}}, "fastest_reaction_by_r²SCAN+rVV10_at_250_C": {"equation": "[C₆H₅N]H* + Hf(NMe₂)₄ → [C₆H₅N]Hf(NMe₂)₃* + HNMe₂, where the inhibitor's group is in square brackets", "sort": "an attack at the inhibitor's own N–H", "lengths_at_its_top_Å": {"N–H, parting": 1.43, "H–N, forming": 1.23, "Hf–N, forming": 3.92}, "barrier_eV": {"r²SCAN+rVV10": 0.61, "rev-vdW-DF2": 0.56, "optB88-vdW": 0.63, "spread": "0.07 eV (11%)"}, "top_eV": {"r²SCAN+rVV10": -0.47, "rev-vdW-DF2": -0.31, "optB88-vdW": -0.54, "spread": "0.23 eV (49%)"}, "reaction_energy_with_the_by_product_in_the_gas_eV": {"r²SCAN+rVV10": -1.25, "rev-vdW-DF2": -0.98, "optB88-vdW": -1.15, "spread": "0.27 eV (22%)"}, "desorption_barrier_of_the_by_product_eV": "The products lie under 0.1 eV higher apart than where the path ended, which may be a strained state.", "vibrations": "estimated", "log10_prefactor_per_second_at_250_C": 11.6}, "log10_rate_of_the_fastest_reaction_per_site_per_second": {"r²SCAN+rVV10": [2.6, 1.4, 0.6], "rev-vdW-DF2": [0.8, -0.1, -0.6], "optB88-vdW": [3.4, 2.1, 1.2], "spread": [2.6, 2.2, 1.8]}, "other_reactions": [{"equation": "Hf(NMe₂)₄ → C₈H₂₃HfN₄* + H*, by C–H scission", "r²SCAN+rVV10": {"top_eV": -0.4, "reaction_energy_eV": -1.73}}]}}, "comparison": {"about": "These are calculated steps on ideal slabs, and no forecast of whether or where a film grows, even where the methods agree. A rule that we built on such steps called 22 of 50 published cases of selective deposition rightly (44%), where always saying “no selectivity” gets 25. What follows comes from the same states as the rates above. The precursor's uptake is how often an empty site gains it for at least a second. Where the bound molecule stays that long, every collision is assumed to count, less any that a calculated saddle before that state turns back. Otherwise it's the collisions times the chance of its likeliest reaction that leaves its central atom there. It has a range where a product can fall back or carry that atom off, or where the whole molecule, if it ignored its neighbours, would fill most sites but leaves within a second, as the further step that uses that state up takes a second or no time. Where r²SCAN+rVV10 has a by-product leave within that second, its calculated exit is the further step, and gives no range. By our own criterion the inhibitor stays where a lone molecule takes the layer's form within 100 s at 100 Pa, and then can't return to the gas within a second. A form that loses an H to a metal, or an acidic one to a bare metallic nitride's N or a metal's adsorbed O (whose hop to the metal is assumed), stays instead unless it's over 0.2 eV uphill in free energy, with that H adsorbed or gone as H₂ at 0.1 Pa, and always where we lack the H's energy. The layer is then taken to be complete, unless heat removes one of its molecules, or takes one over the top of a scission on a metal (other than a β hydrogen's), within a second, which may only thin it, and the precursor then has no rate. Nor has it where a form that wouldn't last crosses such a top, or loses one of two fragments other than H, sooner than it returns to the gas. Otherwise, where no form stays the surface is taken to be clean, though a few molecules may still break there, and where only another form does, whose layer wasn't calculated, the precursor has no rate. A layer is full by our own cut-off on what a further molecule gains, and a missing molecule's site is as it was before the inhibitor came. Further bonds, cross-links and reactions of a molecule's leftover ligands are left out, and only a few sorts of loss were searched. A form that has given off a by-product is assumed not to return, though on a hydroxylated oxide it might, by taking a neighbouring OH's proton.", "the_inhibitor's_fate": {"W(110)": {"note": "These leave out its decomposition, which has no calculated rate.", "r²SCAN+rVV10": ["stays unless it decomposes", "stays unless it decomposes", "stays unless it decomposes"], "rev-vdW-DF2": ["stays unless it decomposes", "stays unless it decomposes", "stays unless it decomposes"], "optB88-vdW": ["stays unless it decomposes", "stays unless it decomposes", "stays unless it decomposes"]}, "hydroxylated SiC": {"r²SCAN+rVV10": ["reacts too slowly to stay", "reacts too slowly to stay", "reacts too slowly to stay"], "rev-vdW-DF2": ["reacts too slowly to stay", "reacts too slowly to stay", "reacts too slowly to stay"], "optB88-vdW": ["reacts too slowly to stay", "reacts too slowly to stay", "reacts too slowly to stay"], "HSE06-D3(BJ)": ["reacts too slowly to stay", "reacts too slowly to stay", "reacts too slowly to stay"], "ωB97M-V": ["reacts too slowly to stay", "reacts too slowly to stay", "reacts too slowly to stay"]}}, "log10_of_the_precursor's_uptake_on_W(110)_over_that_on_hydroxylated SiC": {"without the inhibitor": {"r²SCAN+rVV10": [0.0, 0.4, 2.0], "rev-vdW-DF2": [1.1, 3.1, 4.4], "optB88-vdW": [0.0, 0.0, 1.0], "spread": [1.1, 3.1, 3.4]}}, "at_250_C": {"the inhibitor": "By r²SCAN+rVV10, on W(110) the inhibitor stays unless it decomposes, and on hydroxylated SiC it reacts too slowly to stay. On W(110) no rate is given for the layer's loss by heat.", "without the inhibitor": "By r²SCAN+rVV10, on W(110) the precursor binds by 4.0 eV and stays, and is assumed to be taken up at every collision, which is an upper limit, as any barrier on its way in is left out. On hydroxylated SiC the precursor is taken up by reacting (O–H* + Hf(NMe₂)₄ → O–Hf(NMe₂)₃* + HNMe₂, with further changes of bonds), at about 10^4 s⁻¹. On hydroxylated SiC DFT didn't search for a barrier on the way to that path's start, so the rate may be too high. Its calculated uptake is within tenfold on the two by r²SCAN+rVV10 and optB88-vdW, but at least tenfold faster on W(110) by rev-vdW-DF2. It's over 1 s⁻¹ on both by all 3 methods."}}, "run_times": {"about": "Measured hours of all the calculations that this pair draws on, most of which other records share. A card is a GPU.", "programs": ["dft", "dft", "PET-MAD-S 1.6.0", "simple-dftd3 1.7"], "r²SCAN+rVV10": {"core_hours": 1080.29}, "rev-vdW-DF2": {"core_hours": 133.5}, "optB88-vdW": {"core_hours": 146.02}, "HSE06-D3(BJ)": {"core_hours": 11.94, "card_hours": 0.01}, "ωB97M-V": {"core_hours": 48.77, "card_hours": 0.01}, "searches, and other runs": {"core_hours": 461.4, "card_hours": 0.3}}}